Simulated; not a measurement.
{"formula": "CaNi2O4", "space_group": "I4_1/amd", "property": "magnetic ordering temperature, exchange couplings and magnons", "method": {"name": "r²SCAN+U (U = 2.4 eV on Ni) fit to collinear orders' energies, with a classical Monte Carlo", "program": "The DFT code and UppASD 6.0.2", "known_error": "On oxides and fluorides with a U it was mostly too low, and came within a quarter of the measured ordering temperature for 7 of 9 in our first test but only 1 of 11 in a second, where it gave 0.1 to 2 times the measured one, and it was far too high for a ferromagnetic iodide."}, "notes": ["The couplings are from the energies of collinear orders, with the relaxed crystal held. 19 runs were made, in cells of up to 28 atoms. The k-meshes have 60 to 125 points.", "The Curie–Weiss temperature is much rougher than an ordering temperature, and can have the wrong sign where couplings compete.", "A coupling's neighbours are the number of such pairs that an atom of its first site has, on average.", "With the same couplings, quantum spins S would have mean-field and Curie–Weiss temperatures (S + 1)/S times as large as these classical ones.", "With a U the couplings and magnons may still be too strong. Classical spins order too low, which can hide that in the temperature.", "The remaining notes are on the crystal's structure and ground state.", "In our tests on oxides, the gap in r²SCAN with a U missed measured ones by 0.5 eV on average, and was about as often too wide as too narrow.", "r²SCAN+U can choose the wrong magnetic order, or give one to a crystal that really has none.", "With a U, an order of the d orbitals can distort a crystal far more than it really does."], "caution": "The crystal's structure or ground state is in some doubt; see the notes after the results.", "structure": {"origin_choice": 2, "cell": {"a": 5.695, "c": 9.748}, "sites": [["Ca", "4a", 0, 0.75, 0.125], ["Ni", "8d", 0, 0, 0.5], ["O", "16h", 0, 0.0327, 0.2747]], "relaxed_in": "r²SCAN+U (U = 2.4 eV on Ni)", "starting_structure": "a calculated one from the Materials Project"}, "values": {"curie_temperature_K": 29, "mean_field_temperature_K": 43, "curie_weiss_temperature_K": 43, "model_keeps_the_order": true, "magnon_bandwidth_meV": 43, "spin_wave_stiffness_meV_Å2": 46, "exchange_stiffness_pJ_per_m": 0.47, "mean_spins_with_what_they_induce_μB": {"Ni": 1.0}, "chief_couplings": [{"pair": "Ni–Ni", "distance_Å": 2.85, "neighbours": 2, "J_meV": 3.36}, {"pair": "Ni–Ni", "distance_Å": 3.16, "neighbours": 4, "J_meV": 0.81}, {"pair": "Ni–Ni", "distance_Å": 5.12, "neighbours": 8, "J_meV": 0.04}, {"pair": "Ni–Ni", "distance_Å": 5.64, "neighbours": 4, "J_meV": -0.18}, {"pair": "Ni–Ni", "distance_Å": 5.7, "neighbours": 2, "J_meV": -0.21}, {"pair": "Ni–Ni", "distance_Å": 5.7, "neighbours": 2, "J_meV": -0.1}, {"pair": "Ni–Ni", "distance_Å": 6.32, "neighbours": 4, "J_meV": 0.52}, {"pair": "Ni–Ni", "distance_Å": 6.32, "neighbours": 4, "J_meV": 0.04}, {"pair": "Ni–Ni", "distance_Å": 6.37, "neighbours": 4, "J_meV": -0.02}]}, "ground_state": {"method": "r²SCAN+U", "program": "dft", "energy_above_hull_meV_per_atom": 99, "magnetic_order": "ferromagnetic"}, "notes_on_the_results": {"notes": ["They are fitted to E = −Σ J e·e over pairs of unit vectors, so a positive J favours parallel spins. There are 10 couplings, out to 6.5 Å, which take in those of longer bonds. Of the couplings, 1 is too small to tell from none, and taken as none. The fit misses the energies by 0.01 meV per spin, where those energies span 11 meV per spin.", "All of one atom's couplings add up to: Ni +11.2 meV.", "In the model this order is stable against every small turn, so no spiral, canting or other order lies lower.", "The magnons are from linear spin-wave theory without anisotropy. Their stiffness is the geometric mean of three principal values that run from 41 to 57 meV Å².", "The remaining notes are on the crystal's structure and ground state.", "The crystal's relaxation moved far from the starting structure.", "The crystal's relaxation began in space group Fd-3m with 14 atoms in the primitive cell, and didn't keep that symmetry.", "Another structure of this formula, one from the Materials Project in space group Pnma, lies 90 meV per atom below the crystal.", "The gap depends on the magnetic order: on the k-points of the final runs in r²SCAN+U, an order with opposed spins at +3.0 meV per Ni has a gap about 0.4 eV wider than the given order's."]}, "run_times": {"this_property": ["r²SCAN+U single point, 3 runs (14 atoms, 5×5×5 k-mesh, spin-polarised): 15 to 29 s each on 4 vCPUs (Intel Xeon), summing to 65 s.", "r²SCAN+U single point, 16 runs (28 atoms, spin-polarised): from 9 s (60 k-points) to 48 s (64 k-points) on 16 vCPUs, summing to 7.3 min.", "UppASD, classical Heisenberg Monte Carlo temperature scan with the model's ground state and spin waves (4 spins and 68 couplings per cell, supercells of some thousands of spins): 15 s on 16 vCPUs (Intel Xeon).", "Together these used 2.1 vCPU-hours."]}}